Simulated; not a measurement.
{"material": "amorphous Ge₃₆Si₁₄Se₅₀", "nominal_atomic_percent": {"Ge": 36.0, "Se": 50.0, "Si": 14.0}, "how_its_cells_were_made": "A learned potential (a NEP) cooled 6 melts of about 100 atoms (starting temperature 1200 K) at 0.7 K/ps, under 0.3 GPa, and another, PET-MAD, annealed them. VASP, in r²SCAN+rVV10 without spin, then relaxed each glass's atoms and volume at 0 K. The melts were cooled under a load, which was chosen to bring six trial glasses near their measured densities. So fast a quench leaves more disorder than a real glass has, and the composition may really crystallise or unmix.", "cell": "Number 5 of 6. One cell's values scatter about the glass's.", "atoms_in_the_cell": {"Ge": 36, "Se": 50, "Si": 14}, "structure": {"method": "A learned potential's quench, last relaxed in r²SCAN+rVV10 by our DFT code.", "cubic_cell_side_angstrom": 13.918, "positions_angstrom": {"Ge": [[2.72, 1.53, 10.51], [11.88, 8.83, 2.78], [5.41, 1.98, 3.92], [4.02, 11.31, 8.6], [1.22, 1.99, 5.33], [12.89, 11.11, 9.84], [2.75, 11.8, 10.75], [11.58, 10.72, 1.04], [10.72, 12.99, 1.33], [8.35, 12.81, 2.15], [12.27, 6.08, 9.56], [4.04, 0.07, 0.31], [4.05, 13.91, 2.8], [13.01, 5.41, 4.8], [1.91, 1.18, 13.83], [4.41, 6.57, 5.39], [1.55, 9.01, 8.32], [12.07, 13.51, 3.26], [1.48, 5.46, 7.89], [1.06, 13.59, 10.64], [4.14, 6.11, 7.87], [7.4, 5.33, 3.24], [11.79, 9.95, 7.9], [5.69, 13.04, 7.67], [11.55, 0.0, 13.16], [7.69, 8.09, 5.58], [0.07, 13.68, 12.96], [5.77, 1.41, 12.93], [11.64, 11.66, 11.97], [5.72, 9.39, 8.07], [10.76, 6.67, 4.07], [13.88, 3.82, 6.57], [12.04, 7.49, 7.6], [8.61, 12.06, 11.08], [9.21, 3.93, 10.11], [1.67, 0.76, 3.21]], "Se": [[10.15, 6.53, 6.59], [6.5, 10.26, 1.03], [7.45, 7.17, 9.72], [2.25, 0.29, 6.77], [13.36, 13.26, 8.95], [10.29, 13.63, 6.62], [12.51, 3.18, 11.54], [3.82, 8.11, 9.22], [0.11, 7.18, 6.28], [0.39, 12.7, 3.07], [11.92, 1.86, 3.98], [1.02, 9.97, 10.66], [5.43, 4.39, 11.26], [13.61, 11.24, 13.47], [7.6, 3.69, 8.41], [12.07, 6.89, 1.19], [6.89, 10.32, 11.15], [6.98, 11.77, 6.06], [12.64, 10.8, 5.84], [10.92, 3.47, 0.73], [12.2, 2.56, 7.75], [9.59, 4.3, 4.15], [4.75, 7.86, 12.69], [4.12, 11.66, 3.71], [2.23, 11.0, 7.13], [0.67, 6.04, 10.1], [2.27, 2.99, 12.3], [9.43, 10.21, 8.29], [2.74, 10.4, 0.34], [5.07, 8.95, 5.69], [9.36, 11.09, 3.94], [0.43, 8.99, 3.0], [8.17, 6.14, 13.29], [1.08, 2.46, 1.66], [8.37, 7.65, 3.15], [1.0, 5.34, 3.31], [7.69, 13.53, 9.05], [4.78, 0.35, 10.86], [3.38, 3.16, 8.81], [8.23, 1.36, 2.73], [4.01, 8.1, 2.63], [5.87, 1.34, 6.4], [6.74, 5.66, 5.69], [3.3, 3.38, 5.12], [8.82, 2.14, 11.63], [1.51, 6.78, 13.9], [4.83, 5.03, 0.81], [7.42, 13.29, 13.06], [10.16, 10.12, 13.01], [10.97, 7.17, 11.28]], "Si": [[10.79, 2.2, 12.72], [8.73, 12.23, 7.44], [4.37, 10.25, 1.9], [3.81, 11.95, 12.96], [6.17, 5.31, 9.28], [11.01, 12.2, 4.98], [6.09, 11.37, 12.99], [0.3, 7.01, 1.92], [11.55, 3.8, 9.54], [3.72, 1.98, 6.88], [3.69, 7.02, 0.6], [8.94, 6.1, 11.12], [10.14, 2.59, 2.72], [5.91, 5.9, 12.9]]}}, "density": {"method": "The volume that VASP's r²SCAN+rVV10 gave after the learned potential's quench.", "known_error": "It was about 4% under the measured density in 32 chalcogenide glasses and films.", "g_per_cm3": 4.28}, "thermal_conductivity": {"method": "Calculated by the harmonic theory of Allen and Feldman, in r²SCAN+rVV10 without spin, by our plane-wave PAW DFT code. That relaxed the cell's atoms again at its volume, to 0.003 eV/Å, and found its force constants by perturbation theory, at 300 eV and Γ. They were interpolated to 4×4×4 wavevectors, with the long-ranged forces of the Born charges. A mode's diffusivity sums its couplings to the others by the heat flux, and we gave that sum's delta function a Gaussian's standard deviation of 0.47 meV, which is four spacings of the lower half of the modes. The modes have Bose–Einstein statistics, and the structure is frozen at every temperature. Anharmonicity, the long free paths of sound waves, any electrons' heat and a film's interfaces are left out.", "known_error": "It usually reads low, and it failed its check on changes. For about 35 chalcogenide glasses and films at room temperature, it gave a median of about 0.75 of the measured value, and 0.6 to 1.15 for eight in ten. Most bulk selenides read about 0.7, as did Ge₂Sb₂Te₅, the best-measured film, while one laboratory's films and two Te-rich glasses mostly read high. It followed the changes among bulk Ge–Ga–Se glasses, but among like tellurides it did worse than assuming none. Other temperatures are unchecked, and many such glasses soften or crystallise below 600 K.", "at_300_k_w_per_m_k": 0.195, "along_x_y_and_z_at_300_k_w_per_m_k": [0.202, 0.171, 0.211], "by_temperature_w_per_m_k": {"100 K": 0.171, "150 K": 0.184, "200 K": 0.19, "250 K": 0.193, "300 K": 0.195, "400 K": 0.197, "500 K": 0.197, "600 K": 0.198}}, "dielectric_response": {"method": "Perturbation theory in r²SCAN+rVV10 by our DFT code, on one shifted k-point, with the ions' part from the harmonic modes at Γ. One soft mode can dominate that part in a cell.", "known_error": "These weren't checked against measurements, and defect levels in a quenched cell's gap can inflate them. In 99 chalcogenide cells the electronic constant was a median 6% above that of a method in VASP, and the static one 9%. In this cell, the program warned that the k-points may be too few for this response.", "electronic_dielectric_constant": 10.5, "static_dielectric_constant": 16.3, "mean_born_charges_e": {"Ge": 1.43, "Se": -1.64, "Si": 2.19}}, "run_times": ["r²SCAN+rVV10 relaxation, perturbation theory with a field and Allen–Feldman sums in our DFT code (100 atoms): 966 s on 16 vCPUs (AMD EPYC)."]}